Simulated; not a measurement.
{"formula": "AgSnH2F8", "space_group": "P-1", "property": "refractive index and optical absorption", "method": {"name": "r²SCAN+rVV10 by independent particles, moved to HSE06's gap, without excitons, local fields, phonons or spin–orbit coupling", "program": "dft", "known_error": "We have no test on magnets, and in our tests on 54 other crystals with direct gaps over 1.2 eV, it missed the refractive index measured below the gap by 3% on average."}, "notes": ["The onsets share the error of HSE06's gap. We have no test on such magnets, and in our tests on 44 magnetic insulators of 3d metals HSE06 missed the measured gap by 0.7 eV on average.", "The remaining notes are on the crystal's structure and ground state.", "Without a U, the gap in r²SCAN+rVV10 of a compound with moments on an open d shell can be several times too narrow.", "r²SCAN+rVV10 can choose the wrong magnetic order, or give one to a crystal that really has none."], "caution": "Some of these results are doubtful; see the notes after them.", "values": {"refractive_index_at_long_wavelengths": 1.54, "electronic_permittivity": 2.37, "refractive_index_at_589_nm": 1.57, "refractive_index_at_589_nm_by_polarisation": {"at 53° from a": 1.45, "at 38° from a": 1.57, "at 32° from c": 1.67}, "birefringence_at_long_wavelengths": 0.184, "birefringence_at_589_nm": 0.214, "abbe_number": 24, "onset_of_direct_absorption_at_1_per_μm_eV": 3.23, "onset_above_band_gap_eV": 0.05, "onset_of_direct_absorption_at_10_per_μm_eV": 4.71, "direct_absorption_at_589_nm_per_μm": 0, "efficiency_of_an_ideal_solar_cell_0.5_μm_thick_by_direct_absorption_percent": 1.5}, "structure": {"cell": {"a": 4.553, "b": 4.721, "c": 6.919, "alpha": 99.24, "beta": 91.22, "gamma": 102.41}, "sites": [["Ag", "1a", 0, 0, 0], ["Sn", "1b", 0, 0, 0.5], ["H", "2i", 0.2795, 0.5412, 0.8412], ["F", "2i", 0.2081, 0.1753, 0.2746], ["F", "2i", 0.2417, 0.2778, 0.7298], ["F", "2i", 0.2681, 0.7423, 0.5065], ["F", "2i", 0.3081, 0.7088, 0.9567]], "relaxed_in": "r²SCAN+rVV10", "starting_structure": "a calculated one from the Alexandria database"}, "ground_state": {"method": "r²SCAN+rVV10", "program": "dft", "energy_above_hull_meV_per_atom": 57, "magnetic_order": "antiferromagnetic"}, "notes_on_the_results": {"notes": ["Every transition is moved up by 1.79 eV, which makes the least direct gap 3.23 eV, as in HSE06. The band gap in HSE06 is 3.18 eV, and without phonons nothing is absorbed between the two.", "The transition across r²SCAN+rVV10's least direct gap is forbidden or nearly so: its Kane energy 2|p|²/m is under 0.01 eV. No transition at that point up to 3.0 eV higher has a mean Kane energy of 1 eV.", "Up to 10 eV, the mean ε₂, smoothed by 0.1 eV, has peaks of 0.93 at 4.9 eV and 1.7 at 6.1 eV.", "Sunlight (AM1.5G) offers 1.1 mA/cm² above the band gap of 3.18 eV, of which a film 500 nm thick on a mirror, with no reflection at its front, absorbs 0.6. With only the radiative loss of a perfect absorber with that gap, a film's efficiency would be 1.5%. That is as uncertain as the absorption near the edge.", "The shift exceeds the gap that it corrects, so the strength of the absorption near the edge is uncertain. Where that absorption is strong, the index is uncertain too, even at long wavelengths. In a magnet one shift for all transitions is crude, and those within an ion's own shell, which colour many such crystals, are missing. Local fields would lower the index and the absorption most for light polarised perpendicular to its layers. In our tests on four layered semiconductors, that index less the one within the layers was 0.2 to 0.6 too high, so a large birefringence may be half the real one, and a small one many times too small or of the wrong sign."]}, "run_times": {"this_property": ["HSE06 single point with band energies (24 atoms, 45 k-points, bands at 7 k-points, spin-polarised): 82 s on 16 vCPUs (Intel Xeon).", "r²SCAN+rVV10 single point with independent-particle optics (24 atoms, 160 k-points, 156 bands, k·p interpolation between the k-points, spin-polarised): 2.7 min on 16 vCPUs (Intel Xeon).", "r²SCAN+rVV10 single point with independent-particle optics (24 atoms, 160 k-points, 1 k-point for the optics, 31 empty bands, spin-polarised): 64 s on 16 vCPUs (Intel Xeon).", "Together these used 82 vCPU-minutes."]}}